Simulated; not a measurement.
{"formula": "La2RhCu3Sb4", "space_group": "P-4m2", "property": "relaxed structure and formation energy", "method": {"name": "r²SCAN", "program": "dft", "known_error": "On compounds other than oxides and halides in our tests, it missed measured formation enthalpies by 0.06 eV per atom and volumes by 1.6% on average. Its competing phases and elements may have used any of our builds. Put on one zero, their energies agreed within 0.13 meV per atom in nine of ten, but about one magnetic run in fifty ended in another state."}, "notes": ["A learned potential took the relaxation's first steps, and DFT finished it. No distortion of lower symmetry was looked for, except any that an order of spins or orbitals brings, so the crystal may be unstable against one.", "The values with spin–orbit coupling rest on a further run, with no atom moved. All the others leave it out.", "The hull is built from a list of measured and predicted phases of these elements, in the same method. Most of those were relaxed by a learned potential and then loosely by DFT, which in a few left the potential's cell as it was.", "In our tests the cohesive energies of 22 transition metals missed by 0.4 eV per atom on average, and a compound carries its elements' errors in proportion.", "The states at the Fermi level are averaged over about 0.1 eV.", "A label such as Cu1 counts that element's sites, in the structure's order.", "The formation energy is relative to double hcp La, fcc Rh, fcc Cu and rhombohedral Sb.", "Our list of phases has no other structure of this formula, so none was compared."], "values": {"formation_energy_eV_per_atom": -0.649, "energy_above_hull_meV_per_atom": 116, "cohesive_energy_eV_per_atom": 4.17, "band_gap_eV": 0.0, "states_at_fermi_level_per_eV_per_atom": 0.49, "unenhanced_sommerfeld_coefficient_mJ_per_K2_per_mol_of_atoms": 1.15, "density_g_per_cm3": 8.03, "volume_Å3_per_atom": 21.9, "magnetic_order": "none", "formation_energy_with_spin_orbit_eV_per_atom": -0.647, "band_gap_with_spin_orbit_eV": 0.0, "states_at_fermi_level_with_spin_orbit_per_eV_per_atom": 0.49, "dimensions_of_bonding": 3, "is_polar": false, "nearest_neighbours_Å": {"Cu–Sb": 2.53, "Rh–Sb": 2.65, "La–Rh": 3.34}, "neighbours": {"La": "2 Rh at 3.34 Å, 6 Cu (2 at 3.34 and 4 at 3.56 Å) and 8 Sb (4 at 3.44 and 4 at 3.58 Å) [1 more Sb at 3.71 Å]", "Rh": "4 Sb at 2.65 Å, 4 Cu at 3.26 Å and 4 La at 3.34 Å", "Cu1": "4 Sb at 2.65 Å, 4 Rh at 3.26 Å and 4 La at 3.34 Å", "Cu2": "5 Sb (1 at 2.53 and 4 at 2.66 Å) and 4 La at 3.56 Å", "Sb1 and Sb2": "4 Cu at 2.66 Å, 4 Sb at 3.26 Å and 4 La at 3.58 Å [distorted cuboctahedron]", "Sb3": "3 Cu (1 at 2.53 and 2 at 2.65 Å), 2 Rh at 2.65 Å and 4 La at 3.44 Å [1 more La at 3.71 Å]"}, "lowest_mixture_of_other_formulas": [{"formula": "LaSb", "space_group": "Fm-3m", "share_of_atoms": 0.4, "formation_energy_eV_per_atom": -1.534, "structure_is_from": "the Materials Project"}, {"formula": "RhSb2", "space_group": "P2_1/c", "share_of_atoms": 0.3, "formation_energy_eV_per_atom": -0.505, "structure_is_from": "the Materials Project"}, {"formula": "Cu", "share_of_atoms": 0.3}], "energy_above_that_mixture_meV_per_atom": 116}, "structure": {"cell": {"a": 4.61, "c": 10.303}, "sites": [["La", "2g", 0, 0.5, 0.234], ["Rh", "1a", 0, 0, 0], ["Cu", "1b", 0.5, 0.5, 0], ["Cu", "2g", 0, 0.5, 0.6281], ["Sb", "1c", 0.5, 0.5, 0.5], ["Sb", "1d", 0, 0, 0.5], ["Sb", "2g", 0, 0.5, 0.8739]], "relaxed_in": "r²SCAN", "before_relaxation": {"source": "a calculated one from the Alexandria database", "space_group": "P-4m2", "cell": {"a": 4.639, "c": 10.329}, "sites": [["La", "2g", 0, 0.5, 0.2357], ["Rh", "1a", 0, 0, 0], ["Cu", "1b", 0.5, 0.5, 0], ["Cu", "2g", 0, 0.5, 0.6285], ["Sb", "1c", 0.5, 0.5, 0.5], ["Sb", "1d", 0, 0, 0.5], ["Sb", "2g", 0, 0.5, 0.8742]]}}, "notes_on_the_results": {"notes": ["No lower state came from starting with parallel or opposed spins."]}, "run_times": {"relaxation_and_ground_state": ["The learned potential PET-MAD, first guess at the structure, which DFT may not use (10 atoms): 12 s on 4 vCPUs (AMD EPYC).", "r²SCAN single point, 8 runs: from 13 s (10 atoms, 144 k-points, light settings) to 2.1 min (20 atoms, 72 k-points, spin-polarised, light settings) on 4 vCPUs, summing to 6.5 min.", "r²SCAN single point (20 atoms, 72 k-points, spin-polarised, light settings): 38 s on 16 vCPUs (Intel Xeon).", "r²SCAN relaxation (10 atoms, 192 k-points, 6 steps): 21 s on 16 vCPUs (Intel Xeon).", "r²SCAN single point with band energies (10 atoms, 196 k-points, bands at 121 k-points): 15 s on 16 vCPUs (Intel Xeon).", "r²SCAN single point with density of states (10 atoms, 147 k-points, 1,176-point k-mesh for the density of states): 17 s on 16 vCPUs (Intel Xeon).", "r²SCAN+SOC single point with density of states (10 atoms, 147 k-points, 1,176-point k-mesh for the density of states): 61 s on 16 vCPUs (Intel Xeon).", "Together these used 67 vCPU-minutes."]}}